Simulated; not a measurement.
{"formula": "Ca6Sn2O", "space_group": "Fm-3m", "property": "effective masses", "method": {"name": "r²SCAN without spin–orbit coupling or phonons, as the bare bands' conductivity masses, averaged over each edge's carriers at 300 K", "program": "The DFT code and BoltzTraP2 26.3.1", "known_error": "In our tests against HSE06 with spin–orbit coupling, r²SCAN's mean masses were 8% off for the electrons of 12 semiconductors and 13% off for the holes of nine, which were mostly too light."}, "notes": ["The distance to the next band is the least at one k-point, among the states within 0.1 eV of the edge.", "Coordinates of k are in the reciprocal axes of the conventional cell."], "caution": "The crystal's structure or ground state is in some doubt; see the notes after the results.", "values": {"electron_mass_mₑ": 0.17, "electron_density_of_states_mass_mₑ": 0.39, "effective_density_of_conduction_states_at_300_K_per_cm3": 6.1e+18, "conduction_bottom_at": "Γ", "distance_to_the_next_conduction_band_eV": 0.0, "hole_mass_mₑ": 1.6, "hole_density_of_states_mass_mₑ": 6.0, "effective_density_of_valence_states_at_300_K_per_cm3": 3.7e+20, "valence_top_at": "near k = (0.17, 0.17, 0.17)", "distance_to_the_next_valence_band_eV": 0.09}, "structure": {"cell": {"a": 9.831}, "sites": [["Ca", "24e", 0.2442, 0, 0], ["Sn", "8c", 0.25, 0.25, 0.25], ["O", "4a", 0, 0, 0]], "relaxed_in": "r²SCAN", "starting_structure": "a calculated one from the Alexandria database"}, "ground_state": {"method": "r²SCAN", "program": "dft", "energy_above_hull_meV_per_atom": 30, "magnetic_order": "none"}, "notes_on_the_results": {"notes": ["Two bands meet at the conduction bottom.", "The remaining notes are on the crystal's structure and ground state.", "In r²SCAN, a gap as narrow as this crystal's is often half the real one, or less."]}, "run_times": {"this_property": ["r²SCAN single point with band energies, 3 runs (9 atoms, 5×5×5 k-mesh): from 5 s (bands at 1 k-point) to 18 s (bands at 88 k-points) on 4 vCPUs (AMD EPYC), summing to 31 s.", "r²SCAN single point with band energies, 4 runs (9 atoms, 5×5×5 k-mesh): from 7 s (bands at 130 k-points) to 16 s (bands at 320 k-points) on 16 vCPUs (AMD EPYC), summing to 41 s.", "BoltzTraP2, band interpolation and Boltzmann transport (9 atoms, 8 bands, 363 irreducible k-points): 9 s on 4 vCPUs (AMD EPYC).", "Together these used 14 vCPU-minutes."]}}